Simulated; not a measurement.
{"material": "amorphous SiO₂/largely crystalline HfO₂ with an oxide layer of 75% Ga and 25% Ba", "family": "dipole layers between amorphous silica and largely crystalline hafnia", "design": {"dopant": "Ga", "codopant": "Ba", "share": 25}, "added_cations_1e14_per_cm2": {"Ba": 1.81, "Ga": 5.44}, "method": "Learned potentials made this structure. NEP89 quenched the two films, and PET-MAD relaxed them, and then, with every mass set to 25 u, melted the middle of the stack at 5000 K, held it at 3200 K for 4.5 ps, cooled it to 1400 K in 9 ps and then to 100 K, and relaxed it. r²SCAN at 500 eV (PAW, Γ point, dipole correction) then relaxed it for up to 12 steps, towards 0.12 eV/Å. Atoms tagged 0 stayed where the potentials put them, and those tagged 2 moved as one body. The undoped stacks' and crystalline oxides' values were calculated beforehand in the DFT code, with the same PAW files. A threshold shift is the vacuum step of a blank, which is the same stack with a layer of HfO₂, less this stack's.", "check_against_measurements": "This method missed its check: for six elements, differences between mean shifts were 0.32 V off, where 0.25 was allowed and predicting no change gives 0.44. That supports a large change's direction, and not its size. The other quantities are unchecked. No measured shift was compared for Ba. No measured shift was compared for Ga.", "limits": "There is no silicon channel, gate metal or fixed charge, and the layer was put at the interface by hand. The potentials have no explicit long-range electrostatics. PET-MAD's energies favour large dipoles more than r²SCAN's do, so it probably exaggerates differences between layers. The slab's free faces can set its gap. The melt's height is fixed by an assumed volume for each oxide, which the added thickness mostly repeats.", "note": "This is one small glass. Its step scatters from glass to glass by 0.6 to 1.2 V, depending on the layer, so only the mean of many is a prediction. A state's shares are as the DFT code divides it among the atoms, and another division would give other shares.", "zero_of_the_shifts": "The blank only adds HfO₂ to HfO₂, which should shift nothing, yet its vacuum step lies 0.26 ± 0.05 V from that of the stack with no layer, for an unknown cause. So the zero of these shifts is unsure by about that much, and those from the blank were mostly more negative than the measured ones.", "threshold_shift_of_all_cells_V": {"mean": -0.39, "standard_error": 0.079, "cells": 128, "mean_from_the_stack_with_no_layer": -0.126}, "r2SCAN": {"vacuum_step_hafnia_less_silica_eV": -0.757, "slab_gap_eV": 3.724, "highest_filled_state_shares": {"O": 0.93, "Si": 0.0, "Hf": 0.07, "Ba": 0.0, "Ga": 0.0}, "lowest_empty_state_shares": {"O": 0.63, "Si": 0.05, "Hf": 0.08, "Ba": 0.05, "Ga": 0.19}, "threshold_shift_V": -0.903, "largest_force_left_eV_per_angstrom": 0.119, "dopants": {"Ba": {"effective_coordination_number": 4.5, "oxygen_bond_angstrom": 2.699, "share_of_its_oxygens_on_Si": 0.3, "share_of_its_oxygens_on_Hf": 0.5}, "Ga": {"effective_coordination_number": 4.07, "oxygen_bond_angstrom": 1.859, "share_of_its_oxygens_on_Si": 0.3, "share_of_its_oxygens_on_Hf": 0.6}}, "Si_O_Si_bridges": 44, "oxygens_on_one_Si": 8, "O_O_bonds": 0}, "structure_from_the_learned_potentials": {"cell_angstrom": [10.5, 10.5, 29.0], "elements": "O O O O O O Si O O O O Si O Si O O O O O O Si Si O O O Si O O Si Si O O Si O O O Si Si O O O Si O Si O Si O O O O O Si Si Si O O Si Si O Si O Si O Si O O O Si O O O Si O Hf Hf O O Hf O Hf Hf O O Hf O O Hf O O O O O Hf Hf Hf O O O O O O Hf O Hf O O O Hf O Hf O Hf Hf Hf O O Hf O O O O O O Hf O O O O O O O O Hf O O O Hf Hf O O Hf Hf O O Ba Ga O O O O O Ga O O Ga O O O Ga O Ga Ga Ba", "tags": "0111001010010010101010111001010000101100101101000110011100100100110111011222112211222222211111112221222212221112211111212111122211211221212221111111111111111111111", "positions_angstrom": [[5.513, 0.102, 5.605], [9.583, 0.734, 9.948], [10.347, 6.309, 12.41], [6.007, 7.097, 10.606], [1.048, 9.253, 6.369], [4.401, 6.578, 8.493], [4.344, 3.498, 9.706], [0.268, 1.223, 5.564], [5.346, 0.878, 12.571], [9.171, 1.807, 7.55], [7.974, 6.078, 5.436], [4.137, 1.644, 13.383], [6.774, 4.021, 6.414], [9.333, 6.546, 8.178], [7.713, 1.781, 11.594], [2.059, 8.61, 8.682], [8.507, 9.897, 12.193], [5.366, 3.629, 8.496], [9.597, 6.604, 9.792], [2.837, 3.448, 9.056], [5.018, 7.731, 9.482], [8.251, 4.642, 6.214], [4.193, 4.671, 10.811], [7.592, 6.164, 12.612], [4.414, 3.266, 13.125], [6.03, 10.327, 8.619], [4.247, 4.987, 6.451], [6.359, 0.125, 10.157], [10.263, 1.562, 8.702], [2.286, 8.803, 10.252], [8.074, 7.434, 7.623], [4.642, 2.486, 6.197], [9.298, 1.867, 5.93], [9.106, 3.44, 5.492], [10.477, 1.101, 12.331], [2.879, 0.58, 6.104], [6.154, 1.322, 11.224], [2.387, 5.669, 14.436], [4.71, 0.629, 8.078], [7.489, 8.835, 5.509], [2.621, 1.109, 13.044], [4.408, 0.924, 6.488], [1.345, 7.694, 10.93], [1.553, 1.08, 11.805], [7.22, 0.104, 7.566], [4.083, 4.731, 12.411], [5.75, 8.758, 8.382], [9.016, 5.047, 7.604], [2.831, 7.26, 6.548], [1.808, 2.539, 11.165], [1.904, 10.282, 10.88], [1.318, 0.357, 6.484], [1.547, 7.996, 7.275], [1.488, 3.593, 9.967], [2.625, 5.191, 12.894], [1.158, 5.088, 10.434], [7.268, 7.373, 6.189], [4.265, 6.544, 6.871], [6.112, 8.374, 12.972], [5.257, 3.793, 6.883], [1.049, 0.831, 8.021], [6.23, 6.956, 12.232], [5.643, 7.14, 6.229], [7.098, 10.354, 5.954], [5.084, 2.332, 10.566], [3.885, 8.516, 10.387], [0.276, 7.023, 7.557], [9.048, 0.73, 11.503], [5.136, 5.867, 12.869], [0.197, 3.028, 9.207], [8.124, 0.929, 5.292], [0.327, 6.423, 10.886], [2.424, 1.862, 19.543], [0.43, 1.861, 23.277], [0.431, 7.116, 23.276], [5.683, 3.014, 23.699], [0.493, 10.11, 17.97], [5.976, 3.275, 18.549], [9.184, 8.265, 23.7], [9.181, 9.701, 22.172], [0.632, 0.757, 19.637], [9.229, 10.206, 20.019], [2.175, 8.263, 23.702], [7.43, 7.117, 23.281], [7.43, 0.612, 21.691], [3.93, 0.611, 21.689], [2.181, 4.45, 22.179], [5.681, 8.265, 23.708], [9.181, 5.823, 23.649], [5.715, 4.718, 20.046], [5.633, 1.034, 17.972], [2.294, 7.222, 19.824], [4.387, 7.204, 15.834], [2.218, 8.636, 18.356], [7.199, 0.55, 19.475], [5.664, 7.112, 19.35], [7.434, 3.338, 21.884], [3.93, 5.863, 21.694], [0.434, 5.854, 21.696], [3.525, 7.143, 17.623], [0.432, 3.328, 21.887], [3.93, 7.114, 23.28], [5.678, 0.574, 23.646], [2.179, 9.699, 22.17], [4.294, 1.354, 14.948], [0.43, 8.578, 21.877], [2.183, 5.821, 23.65], [5.682, 4.454, 22.175], [5.487, 2.033, 20.066], [4.121, 0.577, 19.498], [6.159, 6.306, 15.65], [5.68, 9.702, 22.176], [9.184, 4.452, 22.178], [7.402, 6.189, 19.493], [2.696, 7.237, 14.696], [0.451, 7.614, 18.025], [1.908, 3.472, 18.479], [5.647, 9.846, 20.081], [2.178, 3.01, 23.707], [9.326, 3.4, 16.432], [3.931, 3.337, 21.89], [7.434, 4.733, 18.083], [2.056, 4.74, 20.041], [4.025, 6.037, 19.494], [5.632, 3.106, 16.47], [9.179, 0.571, 23.644], [3.931, 8.585, 21.891], [0.43, 0.604, 21.692], [7.867, 10.07, 17.828], [7.824, 2.345, 18.865], [7.429, 5.864, 21.696], [3.481, 10.08, 17.808], [9.29, 8.797, 18.445], [9.181, 3.013, 23.704], [5.679, 5.823, 23.648], [2.281, 2.765, 16.613], [7.431, 1.868, 23.273], [0.414, 6.2, 19.597], [7.43, 8.585, 21.889], [2.179, 0.569, 23.643], [3.93, 1.864, 23.275], [5.603, 0.333, 16.09], [2.18, 9.875, 20.045], [5.189, 8.975, 15.778], [7.065, 4.043, 14.614], [7.725, 7.15, 15.945], [8.074, 7.342, 17.688], [8.972, 5.885, 15.195], [9.162, 7.375, 19.927], [3.688, 5.084, 15.313], [0.51, 4.985, 17.87], [7.394, 9.521, 13.632], [9.306, 4.742, 19.938], [8.472, 8.268, 14.577], [10.274, 4.956, 16.14], [1.04, 4.977, 14.894], [7.144, 0.384, 14.844], [0.094, 2.409, 18.627], [9.05, 6.803, 13.505], [3.916, 4.281, 18.181], [3.89, 3.558, 16.296], [9.065, 3.616, 18.371], [0.197, 1.314, 15.88]]}, "structure_after_r2SCAN": {"cell_angstrom": [10.5, 10.5, 29.0], "elements": "O O O O O O Si O O O O Si O Si O O O O O O Si Si O O O Si O O Si Si O O Si O O O Si Si O O O Si O Si O Si O O O O O Si Si Si O O Si Si O Si O Si O Si O O O Si O O O Si O Hf Hf O O Hf O Hf Hf O O Hf O O Hf O O O O O Hf Hf Hf O O O O O O Hf O Hf O O O Hf O Hf O Hf Hf Hf O O Hf O O O O O O Hf O O O O O O O O Hf O O O Hf Hf O O Hf Hf O O Ba Ga O O O O O Ga O O Ga O O O Ga O Ga Ga Ba", "tags": "0111001010010010101010111001010000101100101101000110011100100100110111011222112211222222211111112221222212221112211111212111122211211221212221111111111111111111111", "positions_angstrom": [[5.513, 0.102, 5.605], [9.59, 0.729, 9.94], [10.393, 6.259, 12.384], [6.02, 7.042, 10.565], [1.048, 9.253, 6.369], [4.401, 6.578, 8.493], [4.348, 3.46, 9.699], [0.268, 1.223, 5.564], [5.344, 0.8, 12.525], [9.171, 1.807, 7.55], [7.974, 6.078, 5.436], [4.164, 1.568, 13.361], [6.774, 4.021, 6.414], [9.333, 6.546, 8.178], [7.72, 1.745, 11.598], [2.059, 8.61, 8.682], [8.544, 9.84, 12.154], [5.366, 3.629, 8.496], [9.605, 6.607, 9.786], [2.837, 3.448, 9.056], [5.029, 7.722, 9.478], [8.251, 4.642, 6.214], [4.252, 4.617, 10.808], [7.633, 6.09, 12.525], [4.468, 3.186, 13.104], [6.03, 10.327, 8.619], [4.247, 4.987, 6.451], [6.398, 0.092, 10.146], [10.263, 1.562, 8.702], [2.301, 8.803, 10.25], [8.074, 7.434, 7.623], [4.642, 2.486, 6.197], [9.298, 1.867, 5.93], [9.106, 3.44, 5.492], [10.487, 1.075, 12.318], [2.879, 0.58, 6.104], [6.168, 1.279, 11.208], [2.404, 5.564, 14.378], [4.71, 0.629, 8.078], [7.489, 8.835, 5.509], [2.628, 1.1, 13.019], [4.408, 0.924, 6.488], [1.35, 7.705, 10.93], [1.559, 1.075, 11.786], [7.22, 0.104, 7.566], [4.132, 4.661, 12.404], [5.75, 8.758, 8.382], [9.016, 5.047, 7.604], [2.831, 7.26, 6.548], [1.791, 2.542, 11.156], [1.918, 10.287, 10.853], [1.318, 0.357, 6.484], [1.547, 7.996, 7.275], [1.487, 3.596, 9.954], [2.655, 5.097, 12.835], [1.187, 5.107, 10.376], [7.268, 7.373, 6.189], [4.265, 6.544, 6.871], [6.142, 8.306, 12.905], [5.257, 3.793, 6.883], [1.049, 0.831, 8.021], [6.264, 6.88, 12.185], [5.643, 7.14, 6.229], [7.098, 10.354, 5.954], [5.09, 2.267, 10.526], [3.898, 8.509, 10.382], [0.276, 7.023, 7.557], [9.061, 0.694, 11.495], [5.171, 5.813, 12.849], [0.194, 3.03, 9.198], [8.124, 0.929, 5.292], [0.351, 6.422, 10.864], [2.503, 1.686, 19.384], [0.517, 1.694, 23.158], [0.518, 6.949, 23.156], [5.77, 2.847, 23.58], [0.578, 9.954, 17.837], [6.065, 3.111, 18.445], [9.271, 8.098, 23.581], [9.268, 9.534, 22.052], [0.717, 0.583, 19.513], [9.316, 10.035, 19.889], [2.263, 8.096, 23.582], [7.517, 6.95, 23.161], [7.517, 0.445, 21.572], [4.017, 0.444, 21.57], [2.268, 4.283, 22.06], [5.768, 8.098, 23.589], [9.268, 5.656, 23.53], [5.792, 4.55, 19.926], [5.705, 0.916, 17.884], [2.378, 7.064, 19.704], [4.458, 7.056, 15.716], [2.309, 8.474, 18.232], [7.28, 0.383, 19.372], [5.755, 6.952, 19.279], [7.521, 3.171, 21.765], [4.018, 5.696, 21.574], [0.521, 5.687, 21.577], [3.645, 6.992, 17.514], [0.519, 3.162, 21.767], [4.017, 6.947, 23.161], [5.765, 0.407, 23.526], [2.267, 9.532, 22.051], [4.329, 1.205, 14.907], [0.518, 8.411, 21.758], [2.27, 5.654, 23.531], [5.769, 4.287, 22.055], [5.592, 1.864, 19.976], [4.21, 0.429, 19.389], [6.197, 6.102, 15.558], [5.767, 9.535, 22.057], [9.271, 4.285, 22.059], [7.49, 6.022, 19.393], [2.716, 7.129, 14.643], [0.538, 7.452, 17.9], [1.978, 3.318, 18.374], [5.722, 9.687, 19.962], [2.266, 2.844, 23.588], [9.389, 3.239, 16.324], [4.018, 3.17, 21.77], [7.518, 4.561, 17.975], [2.141, 4.579, 19.926], [4.115, 5.883, 19.384], [5.699, 2.97, 16.364], [9.267, 0.404, 23.525], [4.019, 8.418, 21.772], [0.517, 0.438, 21.573], [7.901, 9.884, 17.711], [7.91, 2.176, 18.77], [7.517, 5.697, 21.577], [3.583, 9.92, 17.673], [9.361, 8.636, 18.317], [9.268, 2.846, 23.585], [5.766, 5.656, 23.529], [2.34, 2.655, 16.488], [7.518, 1.701, 23.154], [0.496, 6.053, 19.491], [7.517, 8.418, 21.77], [2.266, 0.402, 23.523], [4.017, 1.697, 23.156], [5.656, 0.165, 16.032], [2.262, 9.708, 19.918], [5.343, 8.79, 15.687], [7.168, 3.833, 14.545], [7.726, 6.999, 15.869], [8.136, 7.168, 17.596], [8.994, 5.751, 15.121], [9.255, 7.22, 19.81], [3.711, 4.956, 15.221], [0.56, 4.818, 17.778], [7.421, 9.428, 13.587], [9.384, 4.574, 19.834], [8.472, 8.153, 14.528], [10.303, 4.816, 16.064], [1.051, 4.872, 14.808], [7.169, 0.313, 14.762], [0.175, 2.239, 18.518], [9.07, 6.697, 13.467], [3.988, 4.122, 18.076], [3.962, 3.436, 16.204], [9.148, 3.446, 18.272], [0.34, 1.172, 15.778]]}, "run_times": ["melt and quench of 2 cells with the learned potential PET-MAD, 64 runs (163 atoms): 2,168 to 7,586 s each on 4 vCPUs (AMD EPYC, Intel Xeon).", "r²SCAN relaxation, 128 runs (163 atoms): 116 to 710 s each on 16 vCPUs (AMD EPYC, Intel Xeon).", "HSE06 single point, 4 runs (163 atoms): 454 to 679 s each on 16 vCPUs (AMD EPYC)."]}